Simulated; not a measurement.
{"formula": "Hg4ZnTe5", "space_group": "R3m", "property": "relaxed structure and formation energy", "method": {"name": "r²SCAN+rVV10", "program": "our DFT code", "known_error": "On compounds with a large volume per atom in our tests, it missed measured formation enthalpies by 0.06 eV per atom and volumes by 1.7% on average. Its competing phases and elements may have used any of our builds. Put on one zero, their energies agreed within 0.13 meV per atom in nine of ten, but about one magnetic run in fifty ended in another state."}, "notes": ["A learned potential took the relaxation's first steps, and DFT finished it. No distortion of lower symmetry was looked for, except any that an order of spins or orbitals brings, so the crystal may be unstable against one.", "The values with spin–orbit coupling rest on a further run, with no atom moved. All the others leave it out. In our tests on six compounds, our DFT code and VASP differed by 0.01 eV per atom on average in the coupling's effect on the formation energy.", "The hull is built from a list of measured and predicted phases of these elements, in the same method. Most of those were relaxed by a learned potential and then loosely by DFT, which in a few left the potential's cell as it was.", "A label such as Hg1 counts that element's sites, in the structure's order.", "The formation energy is relative to solid Hg, hcp Zn and trigonal Te.", "Our list of phases has no other structure of this formula, so none was compared.", "The relaxed crystal is itself among the listed phases, one from the Materials Project."], "caution": "Some of these results are doubtful; see the notes after them.", "values": {"formation_energy_eV_per_atom": -0.222, "energy_above_hull_meV_per_atom": 14, "cohesive_energy_eV_per_atom": 1.94, "band_gap_eV": 0.0, "states_at_fermi_level_per_eV_per_atom": 0.003, "unenhanced_sommerfeld_coefficient_mJ_per_K2_per_mol_of_atoms": 0.006, "density_g_per_cm3": 7.49, "volume_Å3_per_atom": 33.38, "magnetic_order": "none", "formation_energy_with_spin_orbit_eV_per_atom": -0.236, "band_gap_with_spin_orbit_eV": 0.0, "states_at_fermi_level_with_spin_orbit_per_eV_per_atom": 0.0, "dimensions_of_bonding": 3, "is_polar": true, "nearest_neighbours_Å": {"Zn–Te": 2.64, "Hg–Te": 2.81}, "neighbours": {"Hg1, Hg2, Hg3 and Hg4": "4 Te at 2.81 to 2.82 Å [HgTe₄ tetrahedron]", "Zn": "4 Te (1 at 2.64 and 3 at 2.73 Å) [ZnTe₄ tetrahedron, angles 106 to 113°]", "Te1": "3 Zn at 2.73 Å and 1 Hg at 2.82 Å", "Te2, Te3 and Te5": "4 Hg at 2.81 Å", "Te4": "1 Zn at 2.64 Å and 3 Hg at 2.81 Å"}, "lowest_mixture_of_other_formulas": [{"formula": "HgTe", "space_group": "F-43m", "share_of_atoms": 0.8, "formation_energy_eV_per_atom": -0.161, "structure_is_from": "the Materials Project"}, {"formula": "ZnTe", "space_group": "F-43m", "share_of_atoms": 0.2, "formation_energy_eV_per_atom": -0.534, "structure_is_from": "the Materials Project"}], "energy_above_that_mixture_meV_per_atom": 14}, "structure": {"cell": {"a": 4.548, "c": 55.91}, "sites": [["Hg", "3a", 0, 0, 0], ["Hg", "3a", 0, 0, 0.1967], ["Hg", "3a", 0, 0, 0.4015], ["Hg", "3a", 0, 0, 0.5984], ["Zn", "3a", 0, 0, 0.7998], ["Te", "3a", 0, 0, 0.1462], ["Te", "3a", 0, 0, 0.3513], ["Te", "3a", 0, 0, 0.5482], ["Te", "3a", 0, 0, 0.7527], ["Te", "3a", 0, 0, 0.9497]], "relaxed_in": "r²SCAN+rVV10", "before_relaxation": {"source": "a calculated one from the Materials Project", "space_group": "R3m", "cell": {"a": 4.658, "c": 56.944}, "sites": [["Hg", "3a", 0, 0, 0], ["Hg", "3a", 0, 0, 0.1977], ["Hg", "3a", 0, 0, 0.4012], ["Hg", "3a", 0, 0, 0.5994], ["Zn", "3a", 0, 0, 0.8001], ["Te", "3a", 0, 0, 0.1469], ["Te", "3a", 0, 0, 0.3509], ["Te", "3a", 0, 0, 0.5491], ["Te", "3a", 0, 0, 0.7527], ["Te", "3a", 0, 0, 0.9499]]}}, "notes_on_the_results": {"notes": ["The states at the Fermi level are averaged over about 0.1 eV. The mesh of k-points doesn't resolve so few, so they and the Sommerfeld coefficient are only rough.", "Through their 4 Te, Hg1 and Hg4 each share corners with 12 Hg (Hg–Te–Hg 108 to 111°). Through their 4 Te, Hg2 and Hg3 each share corners with 9 Hg (Hg–Te–Hg 108 to 111°) and 3 Zn. Through its 4 Te, Zn shares corners with 6 Hg and 6 Zn (Zn–Te–Zn 113°).", "No lower state came from starting with parallel spins.", "Any gap is under 0.05 eV, as the valence and conduction bands touch or nearly do. They are at most 0.01 eV apart.", "With spin–orbit coupling it has no gap, as the valence and conduction bands touch. Without it there is none, as they touch.", "Its bands, in r²SCAN+rVV10, touch or overlap only slightly, and that functional can close a real gap."]}, "run_times": {"relaxation_and_ground_state": ["The learned potential PET-MAD, first guess at the structure, which DFT may not use (10 atoms): 15 s on 4 vCPUs (AMD EPYC).", "Our DFT code, r²SCAN+rVV10 single point, 4 runs (10 atoms): from 16 s (121 k-points, light settings) to 26 s (121 k-points, spin-polarised, light settings) on 4 vCPUs (AMD EPYC), summing to 80 s.", "Our DFT code, r²SCAN+rVV10 single point (10 atoms, 289 k-points): 12 s on 16 vCPUs (AMD EPYC).", "Our DFT code, r²SCAN+rVV10 relaxation (10 atoms, 128 k-points, 5 steps): 13 s on 16 vCPUs (AMD EPYC).", "Our DFT code, r²SCAN+rVV10 single point with band energies, 2 runs (10 atoms, 169 k-points): 17 s (bands at 88 k-points) and 38 s (bands at 266 k-points) on 16 vCPUs (AMD EPYC).", "Our DFT code, r²SCAN+rVV10 single point with band energies (10 atoms, 169 k-points, bands at 3 k-points): 19 s on 4 vCPUs (AMD EPYC).", "Our DFT code, r²SCAN+rVV10 single point with density of states (10 atoms, 64 k-points, 512-point k-mesh for the density of states): 18 s on 16 vCPUs (AMD EPYC).", "Our DFT code, r²SCAN+rVV10+SOC single point with density of states (10 atoms, 64 k-points, 512-point k-mesh for the density of states): 1.7 min on 16 vCPUs (AMD EPYC).", "Our DFT code, r²SCAN+rVV10+SOC single point with band energies, 2 runs (10 atoms, 64 k-points): 18 s (bands at 8 k-points) and 61 s (with a search for the band edges over many further k-points) on 16 vCPUs (AMD EPYC).", "Together these used 82 vCPU-minutes."]}}